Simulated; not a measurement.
{"formula": "Sr2BiAmO6", "space_group": "P2_1/c", "property": "refractive index and optical absorption", "method": {"name": "r²SCAN by independent particles, moved to HSE06's gap, without excitons, local fields, phonons or spin–orbit coupling", "program": "dft", "known_error": "We have no test on magnets, and in our tests on 54 other crystals with direct gaps over 1.2 eV, it missed the refractive index measured below the gap by 3% on average."}, "notes": ["In a magnet one shift for all transitions is crude, and those within an ion's own shell, which colour many such crystals, are missing. With Bi and Am, spin–orbit coupling could lower the edge by anything from almost nothing to about 1.2 eV, and no value from this spectrum is corrected for that. If p, d or f levels of Bi and Am form a band edge, spin–orbit coupling mixes them, which can brighten a weak or forbidden transition, though not one that parity forbids. r²SCAN misplaces the f levels of Am, so the transitions from or to them are unreliable.", "Spin–orbit coupling, which is left out, splits a partly filled f shell, and may change the gap and this spectrum markedly.", "The onsets share the error of HSE06's gap. We have no test on such magnets, and in our tests on four magnetic dioxides of actinides HSE06 missed the measured gap by 0.3 eV on average.", "The remaining notes are on the crystal's structure and ground state.", "Nearly all the compounds of Am from which the hull is built are copies of like elements' compounds, so a missing competing phase is likelier than usual.", "A partly filled 5f shell has several states in r²SCAN, and a calculation can end in one that is up to 0.1 eV per atom above the lowest, with another gap and another ranking of the magnetic orders. In our tests against measurement, r²SCAN bound trivalent americium too weakly, by about 0.8 eV for each Am atom, and tetravalent by 0.4. So it can make americium divalent where it really isn't.", "The ground state's moments on americium are the spins alone, without the orbital moments that spin–orbit coupling brings. In trivalent americium, the usual kind, the orbital moment cancels the spin, so americium may really have no moment.", "r²SCAN puts the filled 5f levels of americium too high and the empty ones too low, so the real gap may be much wider than r²SCAN's, as it was by 1.5 to 2 eV in our tests of three dioxides.", "With spin–orbit coupling a gap in r²SCAN is usually too narrow, so it needn't be nearer the real one than the gap without.", "r²SCAN can choose the wrong magnetic order, or give one to a crystal that really has none."], "caution": "The crystal's structure or ground state is in some doubt; see the notes after the results.", "values": {"refractive_index_at_long_wavelengths": 2.65, "electronic_permittivity": 7.05, "refractive_index_at_589_nm": 2.92, "refractive_index_at_589_nm_by_polarisation": {"along b": 2.61, "at 7° from c": 2.49, "nearly perpendicular to the bc plane": 3.91}, "birefringence_at_long_wavelengths": 0.158, "birefringence_at_589_nm": 1.425, "abbe_number": null, "onset_of_direct_absorption_at_1_per_μm_eV": 1.71, "onset_above_band_gap_eV": 0.19, "onset_of_direct_absorption_at_10_per_μm_eV": 1.77, "direct_absorption_at_589_nm_per_μm": 33, "efficiency_of_an_ideal_solar_cell_0.5_μm_thick_by_direct_absorption_percent": 24.9}, "structure": {"cell": {"a": 5.972, "b": 6.147, "c": 10.403, "beta": 125}, "sites": [["Sr", "4e", 0.2356, 0.0495, 0.7489], ["Bi", "2a", 0, 0, 0], ["Am", "2d", 0.5, 0, 0.5], ["O", "4e", 0.1593, 0.1935, 0.4478], ["O", "4e", 0.2497, 0.7133, 0.4407], ["O", "4e", 0.366, 0.0428, 0.2604]], "relaxed_in": "r²SCAN", "starting_structure": "a guess, made by putting other elements into another crystal's structure, with its cell estimated from like compounds, by learned potentials and a fit to DFT's volumes"}, "ground_state": {"method": "r²SCAN", "program": "dft", "energy_above_hull_meV_per_atom": 0, "magnetic_order": "antiferromagnetic"}, "notes_on_the_results": {"notes": ["Every transition is moved up by 0.54 eV, which makes the least direct gap 1.52 eV, as in HSE06. That is also its band gap.", "The transition across r²SCAN's least direct gap is weak: its Kane energy 2|p|²/m is 0.02 eV, as a mean over polarisations. The first transition at that point whose mean Kane energy is 1 eV or more lies 2.69 eV higher.", "The polarisations' onsets lie close together: their spread, from where one reaches 1 per μm to where all do, is 0.05 eV.", "Up to 9 eV, the mean ε₂, smoothed by 0.1 eV, has peaks of 11 at 2.0 eV, 3.8 at 4.0 eV, 4.1 at 5.8 eV and 4.8 at 7.5 eV.", "Light of 589 nm lies above the direct gap, so the index there is the real part of a complex one, which we haven't tested and which can change fast with the wavelength. The mean index doesn't rise from 656 nm to 486, where it is 4.17 and 1.74, so it has no Abbe number.", "Sunlight (AM1.5G) offers 28.3 mA/cm² above the band gap of 1.52 eV, of which a film 500 nm thick on a mirror, with no reflection at its front, absorbs 22.2. With only the radiative loss of a perfect absorber with that gap, a film's efficiency would be 24.9%.", "The remaining notes are on the crystal's structure and ground state.", "The ground state's band edges weren't searched for again with spin–orbit coupling, so its gap with that may be too wide."]}, "run_times": {"this_property": ["HSE06 single point with band energies (40 atoms, 12 k-points, bands at 5 k-points, spin-polarised): 30 min on 32 vCPUs (Intel Xeon).", "PBEsol+U single point, 6 runs (40 atoms, 9 k-points, spin-polarised): 49 s to 11 min each on 4 vCPUs (Intel Xeon), summing to 27 min.", "PBEsol+U search for the lowest filling of the orbitals (40 atoms, 9 k-points, spin-polarised, light settings): 8.1 min on 4 vCPUs (Intel Xeon).", "HSE06 single point with band energies, with its SCF unconverged, 2 runs (40 atoms, 12 k-points, bands at 5 k-points, spin-polarised): 8.1 to 20 min each on 32 vCPUs (Intel Xeon).", "r²SCAN single point with independent-particle optics, 2 runs (40 atoms, 60 k-points, spin-polarised): 2.1 min (1 k-point for the optics, 141 empty bands) and 76 min (217 empty bands, k·p interpolation between the k-points) on 16 vCPUs (Intel Xeon).", "Together these used 54 vCPU-hours."]}}